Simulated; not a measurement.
{"formula": "MgFeF6", "space_group": "P-1", "property": "refractive index and optical absorption", "method": {"name": "r²SCAN+U by independent particles, moved to HSE06's gap, without excitons, local fields, phonons or spin–orbit coupling", "program": "dft", "known_error": "We have no test on magnets, and in our tests on 54 other crystals with direct gaps over 1.2 eV, it missed the refractive index measured below the gap by 3% on average."}, "notes": ["The onsets share the error of HSE06's gap. In our tests on 44 magnetic insulators of 3d metals, HSE06 missed the measured gap, mostly an edge of absorption, by 0.7 eV on average, and was usually too wide.", "The remaining notes are on the crystal's structure and ground state.", "In our tests on five chlorides and bromides, the gap in r²SCAN with a U was up to 1.5 eV too narrow. We have tested no fluoride, whose gap may be several eV too narrow.", "r²SCAN+U can choose the wrong magnetic order, or give one to a crystal that really has none.", "With a U, an order of the d orbitals can distort a crystal far more than it really does."], "caution": "Some of these results are doubtful; see the notes after them.", "structure": {"cell": {"a": 4.94, "b": 4.984, "c": 5.225, "alpha": 63.48, "beta": 62.36, "gamma": 61.61}, "sites": [["Mg", "1a", 0, 0, 0], ["Fe", "1h", 0.5, 0.5, 0.5], ["F", "2i", 0.1473, 0.3828, 0.7374], ["F", "2i", 0.2539, 0.862, 0.2518], ["F", "2i", 0.3889, 0.7343, 0.7356]], "relaxed_in": "r²SCAN+U (U = 2.5 eV on Fe)", "starting_structure": "a calculated one from the Materials Project"}, "values": {"refractive_index_at_long_wavelengths": 1.69, "electronic_permittivity": 2.87, "refractive_index_at_589_nm": 1.79, "refractive_index_at_589_nm_by_polarisation": {"at 62° from a": 1.57, "at 41° from a": 1.85, "at 30° from c": 1.92}, "birefringence_at_long_wavelengths": 0.248, "birefringence_at_589_nm": 0.346, "abbe_number": null, "onset_of_direct_absorption_at_1_per_μm_eV": 2.99, "onset_above_band_gap_eV": 0.74, "onset_of_direct_absorption_at_10_per_μm_eV": 3.03, "direct_absorption_at_589_nm_per_μm": 0, "efficiency_of_an_ideal_solar_cell_0.5_μm_thick_by_direct_absorption_percent": 4.6}, "ground_state": {"method": "r²SCAN+U", "program": "dft", "energy_above_hull_meV_per_atom": 23, "magnetic_order": "antiferromagnetic"}, "notes_on_the_results": {"notes": ["Every transition is moved up by 1.53 eV, which makes the least direct gap 2.27 eV, as in HSE06. The band gap in HSE06 is 2.24 eV, and without phonons nothing is absorbed between the two.", "The transition across r²SCAN+U's least direct gap is forbidden or nearly so: its Kane energy 2|p|²/m is under 0.01 eV. No transition at that point up to 3.0 eV higher has a mean Kane energy of 1 eV.", "Direct absorption that is under 1 per μm, but can still matter in a thick piece, begins at the least direct gap of 2.27 eV.", "Some polarisation reaches 1 per μm at 2.98 eV, and at 3.66 eV all of them do, a spread of 0.67 eV. The first polarisation lies at 32° from c and the last at 62° from b, 90° apart.", "Up to 9 eV, the mean ε₂, smoothed, has peaks of 2.2 at 3.1 eV, 1.7 at 4.4 eV and 4.3 at 6.1 eV.", "The mean index rises by 0.0984 from 656 to 486 nm, for an Abbe number of 8.0, which doesn't count, since the crystal absorbs at or near those wavelengths.", "Sunlight (AM1.5G) offers 9.8 mA/cm² above the band gap of 2.24 eV, of which a film 500 nm thick on a mirror, with no reflection at its front, absorbs 2.6. With only the radiative loss of a perfect absorber with that gap, a film's efficiency would be 4.6%. That is as uncertain as the absorption near the edge.", "The shift exceeds the gap that it corrects, so the strength of the absorption near the edge is uncertain. Where that absorption is strong, the index is uncertain too, even at long wavelengths. In a magnet one shift for all transitions is crude, and those within an ion's own shell, which colour many such crystals, are missing.", "The remaining notes are on the crystal's structure and ground state.", "The crystal's relaxation began in space group R-3 with 8 atoms in the primitive cell, and didn't keep that symmetry."]}, "run_times": {"this_property": ["HSE06 single point with band energies (16 atoms, 40 k-points, bands at 4 k-points, spin-polarised): 37 s on 16 vCPUs (AMD EPYC).", "r²SCAN+U single point with independent-particle optics, 2 runs (16 atoms, 224 k-points, spin-polarised): 30 s (1 k-point for the optics, 31 empty bands) and 12 min (54 empty bands) on 16 vCPUs (AMD EPYC).", "Together these used 3.6 vCPU-hours."]}}